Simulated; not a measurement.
{"formula": "Ce2FeIr3Si4", "space_group": "P-4m2", "property": "orbital make-up of the electronic states", "method": {"name": "r²SCAN, with Löwdin's projections of the states", "program": "our DFT code", "known_error": "In our tests on 61 crystals, our DFT code and VASP agreed within 0.05 eV on a centre and 1 point on a share nine times in ten, but another choice of orbitals often changes a share by 10 to 60% of itself, and typically moves a centre by 0.1 eV, or by 0.3 for an early metal's d and 0.7 for a metal's p."}, "notes": ["Our DFT code projects the states on free atoms' orbitals, made orthogonal by Löwdin's method, and our own script averages over energy, so counts and shares are approximate.", "A shell's centre is the mean energy of the middle 80% of its filled states, over all its element's atoms, and its marks are the means around their 10% and 90% points. Its count includes its share of the bonds, so a formally empty shell has one too.", "Energies are from the Fermi level, and states are counted down to −12 eV, or −17 for Ce 5d and Si 3p. A shell may have gaps between its marks, so its centre is a mean and needn't be a level. Weight in a distant band can pull a mark far out, and the centre too.", "Densities of states are of both spins, and are converged to about 5%, except beside narrow peaks and in dips. Those at the Fermi level are averaged over about 0.1 eV, so beside a steep edge they take in its tail.", "The rest of the states lies in shells that aren't named, such as most elements' outer s, or in no orbital, as between the atoms. Most metals' empty p shells aren't projected on, so their neighbours' counts and shares take in part of that weight.", "The d shell of Ce is wide enough to take in part of the neighbours' states, so its weight in the filled states and at the Fermi level can be too high.", "These states are calculated without spin–orbit coupling, which would split Ce 4f and Ir 5d.", "The remaining notes are on the crystal's structure and ground state.", "r²SCAN leaves the 4f electron of trivalent Ce at the Fermi level, which can make an insulator a metal. A partly filled 4f shell has several states in r²SCAN, and a calculation can end in one that is up to 0.1 eV per atom above the lowest.", "r²SCAN can give a metal moments that are too large, or that the real one lacks, and can choose the wrong order."], "caution": "The crystal's structure or ground state is in some doubt; see the notes after the results.", "structure": {"cell": {"a": 4.088, "c": 9.989}, "sites": [["Ce", "2g", 0, 0.5, 0.2432], ["Fe", "1a", 0, 0, 0], ["Ir", "1b", 0.5, 0.5, 0], ["Ir", "1c", 0.5, 0.5, 0.5], ["Ir", "1d", 0, 0, 0.5], ["Si", "2g", 0, 0.5, 0.6266], ["Si", "2g", 0, 0.5, 0.8821]], "relaxed_in": "r²SCAN", "starting_structure": "a calculated one, made by putting other elements into a structure from the Materials Project or the Crystallography Open Database and relaxing it with the learned potential PET-OMat"}, "values": {"filled_shells": {"Ce 5d": {"electrons_per_atom": 2.4, "centre_eV": -3.09, "lower_mark_eV": -8.3, "upper_mark_eV": -0.5}, "Ce 4f": {"electrons_per_atom": 1.1, "centre_eV": -0.57, "lower_mark_eV": -2.8, "upper_mark_eV": -0.1}, "Fe 3d": {"electrons_per_atom": 7.0, "centre_eV": -1.7, "lower_mark_eV": -3.7, "upper_mark_eV": -0.5}, "Ir 5d": {"electrons_per_atom": 8.0, "centre_eV": -3.77, "lower_mark_eV": -6.3, "upper_mark_eV": -1.7}, "Si 3p": {"electrons_per_atom": 2.8, "centre_eV": -4.07, "lower_mark_eV": -6.8, "upper_mark_eV": -1.3}}, "states_at_the_fermi_level_per_eV_per_atom": 0.45, "mean_states_per_eV_per_atom_in_ranges_from_the_fermi_level": {"−1.5 to 0 eV": 0.69, "−0.3 to 0 eV": 0.57, "0 to 0.3 eV": 0.56, "0 to 1.5 eV": 1.95}, "shares_at_the_fermi_level_percent": {"Ce 4f": 48, "Ce 5d": 13, "Fe 3d": 11, "Ir 5d": 10, "Si 3p": 9, "the rest": 8}, "states_at_the_fermi_level_per_eV_per_atom_of_its_element": {"Ce 5d": 0.29, "Ce 4f": 1.08, "Fe 3d": 0.5, "Ir 5d": 0.15, "Si 3p": 0.11}}, "ground_state": {"method": "r²SCAN", "program": "our DFT code", "energy_above_hull_meV_per_atom": 0, "magnetic_order": "antiferromagnetic", "kind_of_order_is_decided_in_this_method": false}, "notes_on_the_results": {"notes": ["Within 1.5 eV of the Fermi level the density of states, per eV and atom and averaged over about 0.1 eV, is highest (4.30) at +1.30 eV. It stays above half of that from +1.02 to +1.48 eV. Within 1.5 eV of the Fermi level it is lowest (0.45) at the Fermi level.", "The remaining notes are on the crystal's structure and ground state.", "The magnetic order is undecided, since the lowest states are too close to rank with confidence."]}, "run_times": {"this_property": ["Our DFT code, r²SCAN single point with density of states (20 atoms, 180 k-points, 896-point k-mesh for the density of states, spin-polarised): 5.0 min on 16 vCPUs (Intel Xeon)."]}}